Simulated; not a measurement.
{"formula": "UO2(SeO3)", "space_group": "P2_1/m", "property": "Seebeck coefficient against doping and temperature", "of": {"carriers": "holes"}, "method": {"name": "Boltzmann equation at a constant relaxation time, on r²SCAN's bands with spin–orbit coupling and without rVV10", "program": "The DFT code and BoltzTraP2 26.3.1", "known_error": "In our only tests with gaps over 1 eV in r²SCAN, on three oxides and TiCoSb, whose gaps reach 2.2 eV, it fell short of all 14 measured coefficients, typically by a third. Our checks add no k-points between the lines that a note describes, so a value can occasionally be off by several times what they show, above all where many bands cross near an edge, as in a supercell."}, "notes": ["Each mass is that of one parabolic band with as many holes and the same conductivity or Seebeck coefficient.", "The values without an axis are for grains of all orientations side by side. In so low a symmetry the axes are the conductivity's principal ones, which are found anew at each doping and temperature.", "While one sign of carrier conducts, the coefficient depends on how the relaxation time changes with energy, and not on its length. The second set of values has scattering in proportion to the density of states, which in doped crystals missed measurements by more, nearly always falling short, and sometimes had the wrong sign.", "Doping only moves the Fermi level in the static crystal's bands, which is crude at 10²¹ per cm³. Phonon drag and polarons are left out, and whether the crystal can be so doped or so heated isn't calculated.", "The remaining notes are on the crystal's structure and ground state.", "Where empty 5f levels set the gap, that in r²SCAN+rVV10 can be far narrower than a hybrid functional's, and we haven't tested it against measurement.", "With spin–orbit coupling a gap in r²SCAN+rVV10 is usually too narrow, so it needn't be nearer the real one than the gap without."], "caution": "Some of these results are doubtful; see the notes after them.", "values": {"net_doping_per_cm3": [1e+18, 1e+19, 1e+20, 1e+21], "seebeck_coefficient_microvolt_per_K": {"300 K": [643, 445, 253, 98], "600 K": [735, 537, 340, 154], "900 K": [783, 585, 387, 195]}, "seebeck_coefficient_with_scattering_by_density_of_states_microvolt_per_K": {"300 K": [577, 379, 188, 53], "600 K": [678, 480, 285, 114], "900 K": [736, 538, 341, 156]}, "seebeck_coefficient_by_axis_microvolt_per_K": {"best conducting": {"300 K": [639, 441, 249, 84], "600 K": [714, 516, 318, 187], "900 K": [818, 620, 422, 230]}, "second": {"300 K": [654, 456, 266, 119], "600 K": [765, 567, 370, 125], "900 K": [750, 551, 353, 155]}, "third": {"300 K": [628, 430, 237, 83], "600 K": [716, 518, 321, 135], "900 K": [759, 560, 362, 169]}}, "conductivity_over_relaxation_time_1e18_per_ohm_m_s": {"300 K": [0.0092, 0.092, 0.9, 7.4], "600 K": [0.0072, 0.072, 0.71, 6.2], "900 K": [0.0058, 0.058, 0.58, 5.3]}, "conductivity_over_relaxation_time_by_axis_1e18_per_ohm_m_s": {"best conducting": {"300 K": [0.015, 0.15, 1.4, 11], "600 K": [0.01, 0.1, 1.0, 8.5], "900 K": [0.0083, 0.083, 0.83, 8.2]}, "second": {"300 K": [0.0095, 0.095, 0.93, 8.7], "600 K": [0.0087, 0.087, 0.87, 8.3], "900 K": [0.0075, 0.075, 0.73, 6.2]}, "third": {"300 K": [0.0035, 0.035, 0.33, 2.2], "600 K": [0.0024, 0.024, 0.23, 1.8], "900 K": [0.0017, 0.017, 0.17, 1.5]}}, "fermi_level_below_the_valence_band_top_eV": {"300 K": [-0.13, -0.07, 0.0, 0.09], "600 K": [-0.32, -0.2, -0.08, 0.06], "900 K": [-0.54, -0.36, -0.18, 0.02]}, "conductivity_mass_in_electron_masses": {"300 K": [3.1, 3.1, 3.1, 3.8], "600 K": [3.9, 3.9, 4.0, 4.5], "900 K": [4.8, 4.8, 4.9, 5.3]}, "seebeck_mass_in_electron_masses": {"300 K": [3.2, 3.2, 3.2, 3.5], "600 K": [3.2, 3.2, 3.2, 3.2], "900 K": [3.1, 3.1, 3.1, 3.1]}, "highest_power_factor_over_relaxation_time_1e10_W_per_m_K2_s": {"300 K": 7.8, "600 K": 15, "900 K": 20}, "doping_at_that_power_factor_per_cm3": {"300 K": 5e+20, "600 K": 8e+20, "900 K": 1e+21}, "seebeck_coefficient_at_that_power_factor_microvolt_per_K": {"300 K": 138, "600 K": 172, "900 K": 195}, "gap_of_these_bands_eV": 2.04}, "structure": {"cell": {"a": 4.231, "b": 9.284, "c": 5.282, "beta": 93.17}, "sites": [["U", "2a", 0, 0, 0], ["Se", "2e", 0.3944, 0.25, 0.6739], ["O", "2e", 0.0191, 0.25, 0.782], ["O", "4f", 0.0159, 0.0961, 0.29], ["O", "4f", 0.4991, 0.6041, 0.1406]], "relaxed_in": "r²SCAN+rVV10", "starting_structure": "a measured one from the Crystallography Open Database"}, "ground_state": {"method": "r²SCAN+rVV10", "program": "dft", "energy_above_hull_meV_per_atom": 0, "magnetic_order": "none"}, "notes_on_the_results": {"notes": ["Those differ slightly, which adds to the error of any difference between the runs, and can by itself fail a check.", "The bands have a gap of 2.04 eV, against a gap of 2.40 eV without spin–orbit coupling. r²SCAN puts empty f bands too low and filled ones too high, so these results would be unreliable if the narrow f bands of U lay near a band edge, which this calculation doesn't tell.", "Within 0.3 eV of their top, the valence bands have maxima at Γ (one valley).", "The sums count the calculated bands' states within 1.2 eV of the band edges, with BoltzTraP2's limit on the Fermi function's argument (fd._FD_XMAX) set to 60. For the second set, our script finds the mean squared velocity at each energy in bins of 0.005 meV, on up to eight randomly shifted k-meshes.", "BoltzTraP2 interpolated the bands from 630 k-points that symmetry leaves distinct, and misses further points near the edges by about 1 meV. The crystal's lattice planes lie up to 9.3 Å apart, so each k-point near a band edge was put on a line of 16 across the zone, at right angles to those planes. As a check, the sums were repeated with lines of half as many, and with a Fourier series that is smoother from one line to the next, each time with other random shifts. That changes the given tables of Seebeck coefficients and conductivities by 4% or less, with a coefficient's size taken as at least 86 μV/K and at most 500.", "The highest power factor is sought among the dopings of 10¹⁷ to 10²¹ per cm³ that give the coefficient the carriers' own sign, and leave the Fermi level within 0.5 eV of the gap. At 900 K it is still rising at one of those limits."]}, "run_times": {"this_property": ["r²SCAN single point, 2 runs (14 atoms): 16 s (48 k-points) and 52 s (180 k-points) on 4 vCPUs (AMD EPYC).", "r²SCAN single point with band energies (14 atoms, 48 k-points, bands at 109 k-points): 11 s on 16 vCPUs (AMD EPYC).", "r²SCAN single point with band energies (14 atoms, 48 k-points, bands at 30 k-points): 17 s on 4 vCPUs (AMD EPYC).", "r²SCAN+SOC single point with band energies, 2 runs (14 atoms, 48 k-points): 19 s (bands at 69 k-points) and 20 s (bands at 58 k-points) on 16 vCPUs (AMD EPYC).", "r²SCAN+SOC single point with band energies, 3 runs (14 atoms, 48 k-points): from 3.0 min (bands at 178 k-points) to 4.6 min (bands at 177 k-points) on 16 vCPUs (Intel Xeon), summing to 11 min.", "BoltzTraP2, band interpolation and Boltzmann transport, 3 runs (14 atoms, 15 bands): from 21 s (350 irreducible k-points) to 27 s (630 irreducible k-points) on 4 vCPUs (AMD EPYC), summing to 74 s.", "BoltzTraP2, band interpolation and search for valleys (14 atoms, 15 bands, 103 irreducible k-points): 2 s on 4 vCPUs (AMD EPYC).", "Together these used 3.3 vCPU-hours."]}}